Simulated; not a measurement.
{"formula": "BaAuZnGa2", "space_group": "I-4m2", "property": "electric field gradients and quadrupole couplings", "method": {"name": "r²SCAN", "program": "dft", "known_error": "These runs use's own PAW data, which differ from the ground state's."}, "notes": ["The gradients are for atoms at rest. Vzz is the tensor's principal value of largest size. A coupling is the size of eQVzz/h, for the isotope's tabulated quadrupole moment Q (Stone, IAEA, INDC(NDS)-0833, 2021).", "Spin–orbit coupling is left out, which can move the gradients at and beside Au. In our tests it moved some heavy elements' by next to nothing, and Bi's in Bi₂Se₃ by over half."], "caution": "Some of these results are doubtful; see the notes after them.", "values": {"sites": {"Ba": {"Vzz_1e21_V_per_m2": 0.37, "asymmetry": 0.0, "isotope": "137Ba", "quadrupole_coupling_size_MHz": 2.14, "highest_NQR_line_MHz": 1.07}, "Au": {"Vzz_1e21_V_per_m2": 8.46, "asymmetry": 0.0, "Vzz_axis": "along c", "isotope": "197Au", "quadrupole_coupling_size_MHz": 112, "highest_NQR_line_MHz": 55.9}, "Zn": {"Vzz_1e21_V_per_m2": -0.98, "asymmetry": 0.0, "isotope": "67Zn", "quadrupole_coupling_size_MHz": 2.9, "highest_NQR_line_MHz": 0.871}, "Ga": {"Vzz_1e21_V_per_m2": 1.95, "asymmetry": 0.96, "isotope": "69Ga", "quadrupole_coupling_size_MHz": 8.08, "highest_NQR_line_MHz": 4.61}}}, "structure": {"cell": {"a": 4.626, "c": 10.508}, "sites": [["Ba", "2a", 0, 0, 0], ["Au", "2c", 0, 0.5, 0.25], ["Zn", "2d", 0, 0.5, 0.75], ["Ga", "4e", 0, 0, 0.3722]], "relaxed_in": "r²SCAN", "starting_structure": "a calculated one from the Alexandria database"}, "ground_state": {"method": "r²SCAN", "program": "dft", "energy_above_hull_meV_per_atom": 63, "magnetic_order": "none"}, "notes_on_the_results": {"notes": ["By Löwdin's projections in the DFT code, Au's d orbitals hold 9.62 electrons, and dxy + dx²−y² − (dxz + dyz)/2 − dz² is 0.00, with z along the axis of Vzz. These counts move charge from anions to cations, so they compare only between sites with like neighbours, and to about 0.03 electron. A positive imbalance makes Vzz more positive, but uneven p orbitals, which aren't counted, often outweigh it.", "The gradient at Au is less sure than the known error says. Those of linear gold(I) were 11 to 38% too small, and those of square-planar gold(III) up to 1.9 mm/s off, most of all where the measured one is near zero.", "At Ba, Zn and Ga, a coarser mesh of k-points may change the gradient by up to a quarter, or by 0.04 × 10²¹ V/m² where it is small.", "Where the asymmetry is near 1, Vzz's sign and axis say little."]}, "run_times": {"this_property": ["r²SCAN single point with electric field gradients (5 atoms, 3,888 k-points): 78 s on 4 vCPUs (Intel Xeon).", "r²SCAN single point with electric field gradients on a coarser k-mesh as a check (5 atoms, 1,600 k-points): 38 s on 4 vCPUs (Intel Xeon).", "r²SCAN single point (5 atoms, 864 k-points): 24 s on 4 vCPUs (AMD EPYC).", "Together these used 9.3 vCPU-minutes."]}}